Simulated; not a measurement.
{"film": "phosphosilicate glass with one P to eight Si", "guest": "Be", "method": "Plane-wave PAW DFT in our DFT code, at Γ, in fixed periodic cells with one added atom of the guest. Many starts were proposed by a learned potential, and r²SCAN found every structure here, with a cutoff of 330 eV, coarse grids and a held total spin. Energies are single points at those structures, with a free spin and the program's search for lower electronic states, in r²SCAN, r²SCAN+rVV10 and PBEsol at 570 eV, and in HSE06 and DD-PBE0 at 510 eV. (The cutoffs are smooth, and the program's warnings quote their upper ends, 10% higher.) Another method may prefer another site, spin or path than r²SCAN's. DD-PBE0 is PBE0 with 1/ε∞ of exact exchange, here 0.46. A full shell with a wide gap was tested for a magnetic state only in r²SCAN. There is no spin–orbit coupling, and no thermal or zero-point term. A cell's highest filled and lowest empty Kohn–Sham levels are given where they lie at the guest, shifted for its images, which can put them outside the gap.", "cells": "The film is modelled by 5 periodic cells, with no surface, which were chosen from 12 for a low energy and a wide gap. Each was built from chosen groups, with no dangling bond, by Wooten, Winer and Weaire's bond switching on our own rough springs, at a chosen 2.2 g/cm³, so its chemistry is assumed, and a deposited film has more defects. The learned potential PET-MAD-S 1.6 then relaxed each, with or without a brief anneal, and kept whichever of 50 or more local disturbances lowered it, and r²SCAN+rVV10 relaxed it to zero stress. This record uses 3 of them.", "check_against_measurements": "We found no measured energy of solution or charge level to check these against. Ten ions' bonds in silica, two silicate glasses and As₂Se₃ were a mean of 3.7% from those in X-ray absorption, and mostly too long, which missed our mark of 3%. The measured ions have compensating charges nearby, which these lack, and six are in a glass of another composition.", "known_errors": "Cells scatter by a median 0.14 eV, and in 10 trials another seed's first search moved the stablest energy by a mean of 0.15 eV (each about 6% of a typical one), and at worst by 0.65 eV. In cells four times as large, 9 energies at charge +1 moved by a mean of 0.02 eV (about 1%), 16 at +2 by 0.10 eV (2%), and 10 at higher charges by 0.25 eV (5%), and at worst by 0.53 eV. About a tenth of charged sites have a potential that is centred away from the guest, and can be further off. VASP's r²SCAN, at the same structures, differed from 21 energies of solution by a mean of 0.04 eV (1.5%). A search twice as hard found a site over 0.1 eV lower for 16 of 81 charges, and ended that much higher for 3. Real films have rarer and deeper sites, and other defects, than a few small cells do, and their density may differ.", "film_alone": {"atoms_in_a_cell": {"Si": 32, "P": 4, "O": 74}, "density_g_per_cm3": 2.31, "r²SCAN_permittivity_at_Γ_as_a_median_of_three_cells": {"static": 4.0, "optical": 2.19}, "gap_at_Γ_eV": {"r²SCAN": 6.0, "r²SCAN+rVV10": 5.88, "PBEsol": 5.3, "HSE06": 7.1, "DD-PBE0": 10.04}}, "definitions": "An energy of solution is that of moving one atom from its own crystal (hcp Be, relaxed in each semilocal method on a dense mesh), or from the vacuum, to the lowest site found in a cell. Any electrons go to or from the middle of that method's gap. A real contact sets another Fermi level, and each eV higher adds the charge × 1 eV, so a negative energy needn't mean that the metal dissolves. A charge is the whole cell's, and needn't be the guest's oxidation state. Its images are corrected by Kumagai and Oba's scheme. Charges from 0 to +2 were tried. A learned potential relaxed over 100 starts in a cell, in its voids and its bonds, and at each charge r²SCAN relaxed the lowest few and some others. In cell 2 r²SCAN also started from low sites found there for Al. The guest replaces no atom, so a slow reaction with the film could end lower. A charge has values only if r²SCAN leaves no loose electron, hole or spin in the film in at least half of the cells, though the film's own bonds may take up or give a pair of electrons. A level under 0 or over the gap lies in a band. Two of the film's atoms count as bonded up to 0.33 Å over their covalent radii's sum, unless both are Si, Ge, B or P and they share two or more N, O or C neighbours. A bond is listed as broken or made only if their distance also changes by over 0.5 Å, and a metal's contacts with metals, Si or Ge aren't listed.", "stablest_charge_at_mid-gap": {"r²SCAN": "0", "r²SCAN+rVV10": "0", "PBEsol": "0", "HSE06": "0", "DD-PBE0": "+2"}, "its_mean_energy_of_solution_eV": {"from_its_crystal": {"r²SCAN": -1.6, "r²SCAN+rVV10": -1.64, "PBEsol": -1.41}, "from_the_free_atom": {"r²SCAN": -5.39, "r²SCAN+rVV10": -5.52, "PBEsol": -5.39, "HSE06": -5.18, "DD-PBE0": -5.35}}, "mean_charge_levels_over_the_valence_edge_eV": {"r²SCAN": {"+2/0": 2.33}, "r²SCAN+rVV10": {"+2/0": 2.32}, "PBEsol": {"+2/0": 2.06}, "HSE06": {"+2/0": 3.23}, "DD-PBE0": {"+2/0": 5.11}}, "methods_agree_on": {"the_stablest_charge": false, "the_sign_from_its_crystal": true, "the_sign_from_the_free_atom": true}, "by_charge": {"0": {"mean_from_its_crystal_eV": {"r²SCAN": -1.6, "r²SCAN+rVV10": -1.64, "PBEsol": -1.41}, "mean_from_the_free_atom_eV": {"r²SCAN": -5.39, "r²SCAN+rVV10": -5.52, "PBEsol": -5.39, "HSE06": -5.18, "DD-PBE0": -5.17}, "r²SCAN_lowest_sites": {"cell 1": {"from_its_crystal_eV": -1.75, "film's_bonds_changed": {"broken": {"P–O": 2}, "made": {"P–O": 1}}, "neighbours_Å": "O 1.48, O 1.55, O 1.60", "guest's_Bader_charge_e": 1.76, "cell's_moment_μB": 0, "highest_filled_level": {"over_the_film's_valence_edge_eV": 0.67, "share_on_the_guest": 0.02}, "atoms_within_3.6_Å_of_the_guest_xyz": "O -1.02 -0.93 -0.52; O 0.42 1.41 -0.50; O 1.23 -0.58 0.85; P 2.51 -0.73 0.08; P 1.56 1.52 -1.55; Si -1.26 -2.48 -0.41; O 1.03 0.42 -2.64; O 2.76 0.39 -0.94; O 0.15 -3.28 -0.25; O -2.20 -0.72 2.37; O -3.23 0.81 -0.14; O 2.56 -2.11 -0.62; O 0.12 2.82 2.09"}, "cell 2": {"from_its_crystal_eV": -1.6, "film's_bonds_changed": {"broken": {"Si–O": 2, "P–O": 1}, "made": {"Si–O": 2}}, "neighbours_Å": "O 1.49, O 1.51, O 1.59", "guest's_Bader_charge_e": 1.77, "cell's_moment_μB": 0, "atoms_within_3.6_Å_of_the_guest_xyz": "O -1.40 0.35 -0.36; O 0.87 1.05 0.63; O 0.29 -1.56 0.11; Si -2.27 1.23 0.61; Si 1.18 1.44 2.13; P 0.43 -2.67 1.09; O -2.32 0.61 2.13; O -1.76 2.79 0.74; O 2.14 0.26 2.73; O -0.12 1.61 3.11; O -1.07 -0.07 -3.34; O 1.42 -2.35 2.21"}, "cell 3": {"from_its_crystal_eV": -1.43, "film's_bonds_changed": {"broken": {"Si–O": 3, "P–O": 1}, "made": {"Si–O": 3}}, "neighbours_Å": "O 1.48, O 1.52, O 1.62", "guest's_Bader_charge_e": 1.78, "cell's_moment_μB": 0, "atoms_within_3.6_Å_of_the_guest_xyz": "O 1.06 -1.01 0.19; O -1.29 -0.52 -0.60; O 0.53 1.49 0.38; O -0.90 -0.04 2.16; Si -1.81 -2.01 -0.57; Si 2.08 -2.19 0.12; P 1.41 2.66 0.56; O -2.37 1.70 0.97; O 2.31 0.58 -1.97; P -2.31 0.66 1.99; O -1.26 -2.90 0.69; O 1.71 0.40 2.76; Si 0.30 -0.20 3.27; O 0.38 2.41 -2.38"}}}, "+2": {"mean_from_its_crystal_eV": {"r²SCAN": -0.26, "r²SCAN+rVV10": -0.4, "PBEsol": -0.23}, "mean_from_the_free_atom_eV": {"r²SCAN": -4.05, "r²SCAN+rVV10": -4.28, "PBEsol": -4.21, "HSE06": -4.54, "DD-PBE0": -5.35}, "r²SCAN_lowest_sites": {"cell 1": {"from_its_crystal_eV": -0.25, "charge_correction_in_that_eV": 1.56, "film's_bonds_changed": {"broken": {"P–O": 1}, "made": {"P–O": 1}}, "neighbours_Å": "O 1.56, O 1.56, O 1.68, O 1.76", "guest's_Bader_charge_e": 1.77, "cell's_moment_μB": 0, "atoms_within_3.6_Å_of_the_guest_xyz": "O 0.41 -0.61 1.37; O -1.22 -0.71 -0.68; O 1.37 0.21 -0.95; O -0.11 1.74 0.24; Si 1.31 1.87 -0.60; P -2.19 -1.62 -0.01; P -0.41 -1.51 2.25; O -1.77 -1.87 1.50; Si 2.82 -0.63 -1.29; Si -1.00 3.08 0.76; O 2.52 2.23 0.34; O 1.03 2.71 -1.90; O 2.75 -2.14 -0.78"}, "cell 2": {"from_its_crystal_eV": 0.26, "charge_correction_in_that_eV": 1.63, "film's_bonds_changed": "none", "neighbours_Å": "O 1.56, O 1.60, O 1.67, O 1.74", "guest's_Bader_charge_e": 1.77, "cell's_moment_μB": 0, "atoms_within_3.6_Å_of_the_guest_xyz": "O 0.86 0.05 -1.30; O -1.47 -0.63 -0.02; O 0.23 1.19 1.15; O 0.82 -1.09 1.07; Si 0.51 0.00 2.31; P -1.57 -1.90 -0.83; O -0.16 -2.55 -0.88; Si 1.04 -2.53 0.27; P 0.59 0.69 -2.64; Si 0.49 2.75 0.65; O -0.92 0.97 -2.75; O -0.78 3.02 -0.33; O -0.85 -0.22 3.06; O 1.84 2.72 -0.22; O -2.00 -1.49 -2.25"}, "cell 3": {"from_its_crystal_eV": -0.77, "charge_correction_in_that_eV": 1.59, "film's_bonds_changed": {"broken": {"Si–O": 1}, "made": {"Si–O": 1}}, "neighbours_Å": "O 1.51, O 1.53, O 1.63", "guest's_Bader_charge_e": 1.77, "cell's_moment_μB": 0, "atoms_within_3.6_Å_of_the_guest_xyz": "O -1.09 -0.91 0.50; O 1.42 -0.32 0.46; O -0.28 1.49 -0.60; P 2.63 0.60 0.43; P -1.09 -1.97 1.58; Si 0.95 2.66 -0.46; Si -1.87 2.20 -0.61; O 2.08 2.04 0.56; O 1.41 0.04 -2.71; O 0.30 -2.61 1.74; O -2.90 1.14 -1.22; O -2.15 2.46 0.94; O 3.35 0.47 -0.91; O -1.52 -1.33 2.91"}}}}, "charges_with_no_value": {"+1": "In r²SCAN much of the spin lies in the film, away from the guest, in most or all of the cells."}, "doubts": ["Some of these results are doubtful; see the notes after them."], "notes_on_the_results": {"doubts": ["No lower charge than the stablest was tried."]}, "run_times": ["the guest's starting places, by geometry alone, 3 runs: 12 to 14 s each on 4 vCPUs (AMD EPYC 9755).", "relaxations with a learned potential, and not DFT, 18 runs (111 atoms): 6 to 20 s each on one shared H100.", "relaxations at each charge, in r²SCAN at the searches' cutoff, in our DFT code, 3 runs (111 atoms): 40 to 55 s each on one H100.", "single points in r²SCAN, then r²SCAN+rVV10, then PBEsol, with the search for lower states, in our DFT code, 9 runs (110 to 111 atoms): 50 to 218 s each on 8 vCPUs (AMD EPYC, AMD EPYC 9755).", "single points in HSE06, then DD-PBE0, with the search for lower states, in our DFT code, 3 runs (110 atoms): 14 to 17 s each on one H200.", "relaxations of the film with the guest taken out, in r²SCAN at the searches' cutoff, in our DFT code, 3 runs (110 atoms): 244 to 415 s each on 4 vCPUs (AMD EPYC 9755).", "single points in r²SCAN, with the search for lower states, in our DFT code, 3 runs (110 atoms): 52 to 109 s each on 8 vCPUs (AMD EPYC 9755).", "single points in HSE06, then DD-PBE0, with the search for lower states, in our DFT code, 6 runs (111 atoms): 14 to 22 s each on one H100.", "relaxations at each charge, in r²SCAN at the searches' cutoff, in our DFT code, 4 runs (111 atoms): 63 to 95 s each on 4 vCPUs (AMD EPYC 9755).", "the free atom in r²SCAN, in our DFT code (1 atoms): 161 s on 8 vCPUs (AMD EPYC).", "the free atom in r²SCAN+rVV10, in our DFT code (1 atoms): 165 s on 8 vCPUs (AMD EPYC).", "the free atom in PBEsol, in our DFT code (1 atoms): 28 s on 8 vCPUs (AMD EPYC).", "the free atom in HSE06, in our DFT code (1 atoms): 61 s on 8 vCPUs (AMD EPYC).", "the free atom in DD-PBE0, in our DFT code (1 atoms): 54 s on 8 vCPUs (AMD EPYC 9755).", "the guest's own crystal, relaxed in r²SCAN, in our DFT code (2 atoms): 19 s on 8 vCPUs (AMD EPYC).", "the guest's own crystal, relaxed in r²SCAN+rVV10, in our DFT code (2 atoms): 23 s on 8 vCPUs (AMD EPYC).", "the guest's own crystal, relaxed in PBEsol, in our DFT code (2 atoms): 16 s on 8 vCPUs (AMD EPYC)."]}